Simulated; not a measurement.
{"material": "amorphous SiO₂/largely crystalline HfO₂ with an oxide layer of Po", "family": "dipole layers between amorphous silica and largely crystalline hafnia", "design": {"dopant": "Po", "codopant": null, "share": 50}, "added_cations_1e14_per_cm2": {"Po": 7.26}, "method": "Learned potentials made this structure. NEP89 quenched the two films, and PET-MAD relaxed them, and then, with every mass set to 25 u, melted the middle of the stack at 5000 K, held it at 3200 K for 4.5 ps, cooled it to 1400 K in 9 ps and then to 100 K, and relaxed it. r²SCAN at 500 eV (PAW, Γ point, dipole correction) then relaxed it for up to 12 steps, towards 0.12 eV/Å. Atoms tagged 0 stayed where the potentials put them, and those tagged 2 moved as one body. The undoped stacks' and crystalline oxides' values were calculated beforehand in the DFT code, with the same PAW files. A threshold shift is the vacuum step of a blank, which is the same stack with a layer of HfO₂, less this stack's.", "check_against_measurements": "This method missed its check: for six elements, differences between mean shifts were 0.32 V off, where 0.25 was allowed and predicting no change gives 0.44. That supports a large change's direction, and not its size. The other quantities are unchecked. No measured shift was compared for Po.", "limits": "There is no silicon channel, gate metal or fixed charge, and the layer was put at the interface by hand. The potentials have no explicit long-range electrostatics. PET-MAD's energies favour large dipoles more than r²SCAN's do, so it probably exaggerates differences between layers. The slab's free faces can set its gap. The melt's height is fixed by an assumed volume for each oxide, which the added thickness mostly repeats.", "note": "This is one small glass. Its step scatters from glass to glass by 0.6 to 1.2 V, depending on the layer, so only the mean of many is a prediction. A state's shares are as the DFT code divides it among the atoms, and another division would give other shares.", "zero_of_the_shifts": "The blank only adds HfO₂ to HfO₂, which should shift nothing, yet its vacuum step lies 0.26 ± 0.05 V from that of the stack with no layer, for an unknown cause. So the zero of these shifts is unsure by about that much, and those from the blank were mostly more negative than the measured ones.", "threshold_shift_of_all_cells_V": {"mean": -0.785, "standard_error": 0.059, "cells": 126, "mean_from_the_stack_with_no_layer": -0.517}, "r2SCAN": {"vacuum_step_hafnia_less_silica_eV": -0.72, "slab_gap_eV": 3.244, "highest_filled_state_shares": {"O": 0.95, "Si": 0.0, "Hf": 0.05, "Po": 0.0}, "lowest_empty_state_shares": {"O": 0.49, "Si": 0.01, "Hf": 0.03, "Po": 0.47}, "threshold_shift_V": -0.546, "largest_force_left_eV_per_angstrom": 0.07, "dopants": {"Po": {"effective_coordination_number": 4.26, "oxygen_bond_angstrom": 2.129, "share_of_its_oxygens_on_Si": 0.41, "share_of_its_oxygens_on_Hf": 0.44}}, "Si_O_Si_bridges": 40, "oxygens_on_one_Si": 16, "O_O_bonds": 0}, "structure_from_the_learned_potentials": {"cell_angstrom": [10.5, 10.5, 30.0], "elements": "O O Si O O O O O O Si Si O Si Si Si O O O Si O O O Si O O O Si Si O O Si O O O Si O Si O O Si O O O O O Si O Si O Si Si O O Si Si Si O O O O O Si O O O O Si Si O O O O Hf O O Hf Hf O O Hf O O O Hf O O O O O O O O O Hf O O O Hf Hf O O Hf O Hf O O Hf O Hf O Hf O O O Hf O Hf Hf O O O O O Hf Hf O Hf Hf Hf Hf O O O O O O Hf O O O O Hf O O O O O Po O Po O Po Po O O Po O Po O Po O O O O O O O Po", "tags": "011110111000001011111011111000010110111000100010011000110110111011010101211221211111222112112222112221111222212121111222221121121111112211222222111111111111111111111111", "positions_angstrom": [[4.499, 5.243, 8.251], [10.312, 0.098, 10.582], [6.858, 5.105, 11.494], [0.33, 4.807, 18.946], [1.876, 4.389, 11.708], [5.368, 9.921, 8.081], [6.847, 5.248, 13.113], [1.444, 8.407, 10.49], [2.95, 6.132, 10.165], [0.792, 3.009, 8.901], [7.914, 2.068, 6.627], [8.447, 5.785, 8.76], [2.76, 0.124, 5.887], [0.438, 2.083, 6.116], [9.248, 6.44, 10.01], [2.792, 8.955, 5.473], [2.047, 2.567, 9.819], [0.232, 5.875, 10.32], [9.881, 2.713, 13.992], [8.275, 5.9, 11.205], [0.247, 10.291, 18.795], [0.823, 3.657, 5.732], [2.91, 8.958, 11.15], [5.947, 1.205, 10.05], [0.543, 2.168, 14.993], [6.487, 0.405, 15.617], [9.36, 9.411, 16.242], [3.788, 9.513, 8.274], [1.086, 4.467, 8.182], [6.609, 2.054, 5.622], [2.963, 7.455, 6.304], [4.007, 8.003, 11.831], [4.731, 3.863, 5.997], [6.888, 3.536, 11.09], [4.338, 5.334, 9.855], [4.02, 1.155, 5.468], [2.81, 3.224, 11.067], [2.365, 1.019, 16.951], [2.294, 9.858, 12.362], [8.201, 5.135, 7.303], [9.337, 1.757, 5.874], [6.716, 5.608, 6.734], [8.6, 8.961, 14.872], [8.079, 3.522, 7.331], [2.84, 0.066, 7.506], [6.01, 0.874, 8.496], [5.693, 5.85, 10.62], [5.057, 2.26, 6.154], [9.622, 5.495, 6.533], [9.731, 1.552, 11.066], [6.686, 1.948, 11.269], [3.342, 8.028, 7.781], [1.396, 0.926, 5.426], [5.08, 5.308, 6.722], [4.84, 3.476, 15.802], [1.643, 5.929, 11.138], [7.493, 1.018, 7.817], [2.827, 7.436, 14.72], [4.174, 3.846, 10.475], [1.676, 6.366, 6.321], [3.236, 2.205, 12.224], [4.375, 1.962, 13.326], [10.007, 2.694, 9.894], [4.261, 6.503, 5.923], [3.56, 9.696, 9.864], [1.173, 5.356, 16.635], [0.707, 5.04, 6.67], [10.446, 8.988, 10.849], [0.707, 1.94, 7.698], [10.071, 4.38, 13.957], [5.08, 1.998, 7.767], [5.776, 1.513, 12.573], [9.127, 4.639, 23.035], [5.708, 7.365, 20.872], [9.105, 8.361, 17.406], [3.875, 2.052, 24.14], [7.375, 2.053, 24.142], [9.279, 3.037, 16.878], [5.624, 6.001, 24.515], [9.131, 3.475, 18.891], [2.277, 2.094, 20.434], [5.384, 6.731, 15.796], [0.697, 7.806, 19.566], [9.194, 8.92, 19.322], [0.371, 8.776, 22.759], [9.128, 3.197, 24.564], [3.875, 8.775, 22.756], [5.627, 2.103, 20.395], [7.557, 2.064, 18.498], [3.879, 6.053, 22.556], [3.732, 0.915, 14.358], [3.639, 7.844, 19.555], [7.369, 8.774, 22.757], [9.12, 9.888, 23.042], [7.373, 6.055, 22.556], [9.12, 0.753, 24.514], [2.114, 5.335, 20.951], [0.214, 6.047, 20.468], [5.623, 9.891, 23.045], [7.379, 3.525, 22.748], [2.124, 3.194, 24.558], [0.451, 1.165, 20.371], [6.32, 4.007, 16.249], [6.776, 5.945, 16.906], [9.049, 4.828, 20.881], [0.375, 6.056, 22.555], [5.628, 4.641, 23.033], [5.624, 0.756, 24.521], [0.372, 7.298, 24.145], [7.703, 4.947, 18.594], [3.873, 7.299, 24.145], [7.336, 9.837, 19.146], [9.119, 8.443, 24.569], [5.612, 4.852, 20.884], [7.582, 2.084, 16.428], [2.139, 10.028, 20.669], [7.251, 6.012, 20.317], [0.373, 2.052, 24.139], [2.123, 5.999, 24.511], [3.877, 3.523, 22.746], [2.123, 0.752, 24.512], [0.371, 0.804, 22.555], [9.227, 10.186, 20.933], [7.344, 1.071, 20.32], [7.37, 7.299, 24.146], [4.811, 3.268, 14.186], [0.342, 1.305, 16.772], [2.123, 9.886, 23.04], [5.58, 8.76, 19.47], [4.002, 6.031, 20.473], [3.478, 4.242, 16.124], [3.628, 5.236, 18.673], [5.578, 10.116, 20.991], [8.883, 7.287, 20.377], [3.881, 0.804, 22.558], [2.123, 8.442, 24.567], [3.995, 1.085, 20.47], [9.135, 2.182, 20.514], [7.37, 0.805, 22.558], [0.375, 3.524, 22.744], [5.62, 8.446, 24.574], [2.127, 4.638, 23.033], [9.124, 6.001, 24.513], [5.626, 3.199, 24.56], [4.984, 2.087, 16.71], [0.198, 6.953, 14.746], [0.358, 2.246, 18.605], [2.181, 4.092, 17.895], [8.144, 1.277, 11.327], [1.238, 8.695, 13.815], [8.912, 0.438, 16.671], [4.751, 7.177, 13.817], [1.463, 5.364, 14.596], [8.395, 2.251, 14.469], [0.434, 9.761, 15.978], [6.991, 9.878, 13.876], [8.211, 6.157, 15.639], [4.171, 0.257, 16.247], [6.542, 7.196, 18.527], [2.123, 9.085, 18.815], [9.389, 8.065, 9.966], [1.549, 6.727, 12.55], [5.098, 9.131, 14.368], [6.946, 7.826, 13.265], [4.234, 10.32, 18.769], [10.257, 2.107, 12.494], [10.071, 8.669, 12.414], [8.562, 6.486, 13.712]]}, "structure_after_r2SCAN": {"cell_angstrom": [10.5, 10.5, 30.0], "elements": "O O Si O O O O O O Si Si O Si Si Si O O O Si O O O Si O O O Si Si O O Si O O O Si O Si O O Si O O O O O Si O Si O Si Si O O Si Si Si O O O O O Si O O O O Si Si O O O O Hf O O Hf Hf O O Hf O O O Hf O O O O O O O O O Hf O O O Hf Hf O O Hf O Hf O O Hf O Hf O Hf O O O Hf O Hf Hf O O O O O Hf Hf O Hf Hf Hf Hf O O O O O O Hf O O O O Hf O O O O O Po O Po O Po Po O O Po O Po O Po O O O O O O O Po", "tags": "011110111000001011111011111000010110111000100010011000110110111011010101211221211111222112112222112221111222212121111222221121121111112211222222111111111111111111111111", "positions_angstrom": [[4.499, 5.243, 8.251], [10.261, 0.172, 10.569], [6.842, 5.172, 11.476], [0.315, 4.988, 18.879], [1.832, 4.422, 11.671], [5.368, 9.921, 8.081], [6.817, 5.309, 13.088], [1.408, 8.51, 10.462], [2.929, 6.173, 10.147], [0.792, 3.009, 8.901], [7.914, 2.068, 6.627], [8.447, 5.785, 8.76], [2.76, 0.124, 5.887], [0.438, 2.083, 6.116], [9.228, 6.494, 9.989], [2.792, 8.955, 5.473], [2.041, 2.559, 9.82], [0.212, 5.933, 10.28], [9.88, 2.854, 13.965], [8.254, 5.978, 11.193], [0.26, 10.465, 18.73], [0.823, 3.657, 5.732], [2.87, 9.033, 11.148], [5.963, 1.226, 10.048], [0.556, 2.364, 14.984], [6.48, 0.529, 15.578], [9.363, 9.563, 16.185], [3.788, 9.513, 8.274], [1.086, 4.467, 8.182], [6.609, 2.054, 5.622], [2.963, 7.455, 6.304], [3.943, 8.06, 11.844], [4.731, 3.863, 5.997], [6.868, 3.608, 11.042], [4.317, 5.374, 9.846], [4.02, 1.155, 5.468], [2.781, 3.259, 11.057], [2.346, 1.143, 16.93], [2.266, 9.953, 12.345], [8.201, 5.135, 7.303], [9.337, 1.757, 5.874], [6.716, 5.608, 6.734], [8.58, 9.122, 14.829], [8.079, 3.522, 7.331], [2.84, 0.066, 7.506], [6.01, 0.874, 8.496], [5.661, 5.908, 10.616], [5.057, 2.26, 6.154], [9.622, 5.495, 6.533], [9.713, 1.63, 11.074], [6.667, 2.023, 11.255], [3.342, 8.028, 7.781], [1.396, 0.926, 5.426], [5.08, 5.308, 6.722], [4.816, 3.598, 15.776], [1.614, 5.962, 11.11], [7.493, 1.018, 7.817], [2.777, 7.513, 14.673], [4.146, 3.894, 10.482], [1.676, 6.366, 6.321], [3.203, 2.27, 12.232], [4.352, 2.048, 13.322], [9.994, 2.748, 9.887], [4.261, 6.503, 5.923], [3.561, 9.727, 9.857], [1.186, 5.556, 16.584], [0.707, 5.04, 6.67], [10.407, 9.063, 10.828], [0.707, 1.94, 7.698], [10.031, 4.52, 13.89], [5.08, 1.998, 7.767], [5.747, 1.603, 12.553], [9.127, 4.8, 22.983], [5.725, 7.54, 20.832], [9.132, 8.519, 17.356], [3.875, 2.213, 24.088], [7.375, 2.214, 24.09], [9.264, 3.198, 16.834], [5.624, 6.162, 24.463], [9.117, 3.638, 18.863], [2.283, 2.264, 20.363], [5.347, 6.84, 15.763], [0.702, 7.973, 19.532], [9.204, 9.078, 19.28], [0.371, 8.936, 22.707], [9.128, 3.357, 24.512], [3.875, 8.935, 22.704], [5.629, 2.266, 20.34], [7.558, 2.204, 18.446], [3.879, 6.214, 22.504], [3.731, 1.007, 14.366], [3.638, 8.018, 19.513], [7.369, 8.934, 22.705], [9.12, 10.048, 22.99], [7.373, 6.215, 22.504], [9.12, 0.914, 24.462], [2.11, 5.496, 20.88], [0.206, 6.212, 20.425], [5.623, 10.052, 22.993], [7.38, 3.685, 22.696], [2.124, 3.355, 24.506], [0.454, 1.33, 20.331], [6.301, 4.128, 16.207], [6.739, 6.067, 16.895], [9.049, 4.984, 20.814], [0.375, 6.216, 22.503], [5.628, 4.802, 22.981], [5.624, 0.917, 24.469], [0.372, 7.459, 24.093], [7.67, 5.079, 18.554], [3.874, 7.46, 24.093], [7.35, 9.989, 19.099], [9.119, 8.603, 24.517], [5.603, 5.023, 20.816], [7.578, 2.226, 16.387], [2.139, 10.2, 20.628], [7.247, 6.169, 20.283], [0.373, 2.212, 24.087], [2.123, 6.16, 24.459], [3.877, 3.684, 22.694], [2.123, 0.913, 24.46], [0.371, 0.965, 22.503], [9.244, 10.342, 20.873], [7.338, 1.219, 20.283], [7.37, 7.459, 24.094], [4.796, 3.361, 14.162], [0.333, 1.464, 16.758], [2.123, 10.047, 22.988], [5.584, 8.918, 19.432], [3.999, 6.202, 20.427], [3.462, 4.37, 16.085], [3.616, 5.42, 18.607], [5.581, 10.286, 20.931], [8.883, 7.44, 20.312], [3.881, 0.965, 22.506], [2.123, 8.602, 24.516], [3.999, 1.255, 20.425], [9.133, 2.34, 20.473], [7.371, 0.965, 22.506], [0.375, 3.685, 22.692], [5.62, 8.606, 24.522], [2.127, 4.799, 22.981], [9.124, 6.162, 24.461], [5.626, 3.359, 24.508], [4.949, 2.22, 16.699], [0.138, 7.088, 14.685], [0.364, 2.428, 18.561], [2.149, 4.297, 17.866], [8.129, 1.366, 11.374], [1.194, 8.809, 13.79], [8.926, 0.59, 16.621], [4.732, 7.293, 13.796], [1.424, 5.528, 14.561], [8.401, 2.368, 14.432], [0.436, 9.905, 15.882], [6.956, 9.982, 13.858], [8.177, 6.286, 15.635], [4.143, 0.408, 16.273], [6.523, 7.348, 18.47], [2.118, 9.245, 18.804], [9.356, 8.121, 9.95], [1.506, 6.778, 12.499], [5.063, 9.24, 14.332], [6.933, 7.926, 13.272], [4.233, 10.488, 18.703], [10.27, 2.199, 12.484], [10.041, 8.768, 12.393], [8.516, 6.552, 13.71]]}, "run_times": ["melt and quench of 2 cells with the learned potential PET-MAD, 64 runs (168 atoms): 2,073 to 5,626 s each on 4 vCPUs (AMD EPYC, Intel Xeon).", "r²SCAN relaxation, 128 runs (168 atoms): 518 to 2,267 s each on 16 vCPUs (AMD EPYC, Intel Xeon).", "HSE06 single point, 4 runs (168 atoms): 678 to 897 s each on 16 vCPUs (AMD EPYC)."]}